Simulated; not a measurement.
{"formula": "FeZrTe", "space_group": "F-43m", "property": "large polarons", "method": {"name": "r²SCAN, by Fröhlich's model and Feynman's solution of it, from the band masses, the Born charges and the vibrations at Γ", "program": "dft", "known_error": "In our tests on six simple semiconductors and halides, the electrons' coupling lay within 20% of the value that follows from measurements in five (listed by Devreese, arXiv:cond-mat/0004497) and was half of it in CuCl (whose measured phonon we took from memory), and holes, edges of d or f bands and compounds of Pb, Bi or Po weren't tested."}, "notes": ["Spin–orbit coupling is left out. Where an edge is made of the levels of Te, other than s levels, it can change that carrier's mass severalfold, and the other values change with the mass.", "Masses are in electron masses, at the polar phonons' energy from each band edge, and α is the Fröhlich coupling. The model leaves out short-range forces, which can trap a carrier whatever its α.", "Here k is in the reciprocal vectors of the cell that is given.", "The remaining notes are on the crystal's structure and ground state.", "The gap in r²SCAN is typically 20 to 30% too narrow, by our tests.", "r²SCAN puts the magnetic metals Cr, Fe and Co too low in energy beside many of their compounds, so this crystal's energy above the hull may be too high."], "caution": "Some of these results are doubtful; see the notes after them.", "structure": {"cell": {"a": 6.056}, "sites": [["Fe", "4a", 0, 0, 0], ["Zr", "4c", 0.25, 0.25, 0.25], ["Te", "4d", 0.75, 0.75, 0.75]], "relaxed_in": "r²SCAN", "starting_structure": "a calculated one from the Alexandria database"}, "values": {"electron_frohlich_coupling": 0.43, "electron_polaron_binding_meV": 17, "electron_polaron_mass_m_e": 0.86, "hole_frohlich_coupling": 0.456, "hole_polaron_binding_meV": 18, "hole_polaron_mass_m_e": 1.1, "mean_longitudinal_polar_phonon_meV": 39}, "ground_state": {"method": "r²SCAN", "program": "dft", "energy_above_hull_meV_per_atom": 250, "magnetic_order": "none"}, "notes_on_the_results": {"notes": ["ε∞ is 18.62 and ε₀ is 34.0, and 1/ε∞ − 1/ε₀, as a mean over directions, is 0.0243. The longitudinal polar modes that screen most lie at about 39 meV.", "Electrons, at a point near k = (0.5, 0, 0): the conductivity mass is 0.79, and α uses ⟨√m⟩² = 0.90. Summed over the polar modes, α is 0.43, and with a mean phonon of 39 meV the length √(ħ/2mω) is 10.4 Å. The polaron is bound by 16.9 meV, and its mass is 0.86. With the band's anisotropy, the coupling is taken to add to the polaron's mass as α = 0.51 would in a round band. By direction and band, the masses run from about 0.54 to 3.2 or more, so one mass stands for them only roughly.", "Holes, at L: the conductivity mass is 1.0, and α uses ⟨√m⟩² = 1.0, over 2 bands. Summed over the polar modes, α is 0.46, and with a mean phonon of 39 meV the length √(ħ/2mω) is 9.8 Å. The polaron is bound by 18.0 meV, and its mass is 1.1.", "With so narrow a calculated gap, ε∞ and a light band's mass can be far off, and the polarons' values with them."]}, "run_times": {"this_property": ["r²SCAN DFPT Γ-point phonons, permittivity and Born charges with their ground state (3 atoms, 7×7×7 k-mesh, further k-points of its own for the field's response): 30 s on 4 vCPUs (Intel Xeon).", "r²SCAN single point with band energies, 2 runs (3 atoms, 6×6×6 k-mesh): 10 s (bands at 35 k-points) and 11 s (bands at 49 k-points) on 4 vCPUs (Intel Xeon).", "Together these used 3.4 vCPU-minutes."]}}